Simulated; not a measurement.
{"formula": "Sc2AuZn2", "space_group": "Cm", "property": "Mössbauer parameters", "of": {"nucleus": "197Au"}, "method": {"name": "r²SCAN", "program": "dft", "known_error": "Those of linear gold(I) were 11 to 38% too small, and those of square-planar gold(III) up to 1.9 mm/s off, most of all where the measured one is near zero."}, "notes": ["Spin–orbit coupling is left out, which can move the gradients at and beside Au. In our tests it moved some heavy elements' by next to nothing, and Bi's in Bi₂Se₃ by over half.", "Where the asymmetry is near 1, the signs and Vzz's axis say little.", "The line was fitted to shifts from −1.47 to +2.45 mm/s, so one outside that range may be further off."], "values": {"sites": {"Au1": {"isomer_shift_mm_per_s": null, "quadrupole_splitting_mm_per_s": 0.89, "Vzz_1e21_V_per_m2": 7.29, "asymmetry": 0.99}, "Au2": {"isomer_shift_mm_per_s": null, "quadrupole_splitting_mm_per_s": 3.39, "Vzz_1e21_V_per_m2": 31.7, "asymmetry": 0.24, "Vzz_axis": "at 84° to its shortest bond (to Zn)"}}}, "structure": {"cell": {"a": 15.845, "b": 4.335, "c": 5.402, "beta": 97.75}, "sites": [["Sc", "2a", 0, 0, 0], ["Sc", "2a", 0.2028, 0, 0.8973], ["Sc", "2a", 0.4367, 0, 0.4258], ["Sc", "2a", 0.6482, 0, 0.3509], ["Au", "2a", 0.2583, 0, 0.417], ["Au", "2a", 0.584, 0, 0.8232], ["Zn", "2a", 0.0533, 0, 0.5161], ["Zn", "2a", 0.3828, 0, 0.909], ["Zn", "2a", 0.8292, 0, 0.1627], ["Zn", "2a", 0.8345, 0, 0.6611]], "relaxed_in": "r²SCAN", "starting_structure": "a calculated one from the Alexandria database"}, "ground_state": {"method": "r²SCAN", "program": "dft", "energy_above_hull_meV_per_atom": 51, "magnetic_order": "none"}, "notes_on_the_results": {"notes": ["The parameters are for atoms at rest. Velocities are for the γ ray of 77.3 keV. The splitting has the sign of eQVzz, for the ground level's tabulated quadrupole moment Q of +547 mb (Stone, IAEA, INDC(NDS)-0833, 2021). A site's number counts its element's sites in the structure's order.", "At Au1 the isomer shift comes out as +6.14 mm/s.", "At Au1 the asymmetry is so near 1 that the quadrupole splitting and Vzz have no sign.", "At Au2 the isomer shift comes out as +6.42 mm/s.", "By Löwdin's projections in the DFT code, Au1's d orbitals hold 9.60 electrons, and dxy + dx²−y² − (dxz + dyz)/2 − dz² is −0.01, with z along the axis of Vzz; Au2's d orbitals hold 9.55 electrons, and dxy + dx²−y² − (dxz + dyz)/2 − dz² is −0.03, with z along the axis of Vzz. These counts move charge from anions to cations, so they compare only between sites with like neighbours, and to about 0.03 electron. A positive imbalance makes Vzz more positive, but uneven p orbitals, which aren't counted, often outweigh it.", "The isomer shift is against a source in Pt, from the density at the nucleus by a straight line that is fitted to the measured shifts of 12 sites. It misses those by nearly a fifth of their range, so the shift isn't given as a value."]}, "run_times": {"this_property": ["r²SCAN single point with electric field gradients (10 atoms, 2,304 k-points): 63 s on 16 vCPUs (Intel Xeon).", "r²SCAN single point with electric field gradients on a coarser k-mesh as a check (10 atoms, 1,120 k-points): 2.5 min on 4 vCPUs (Intel Xeon).", "r²SCAN single point (10 atoms, 576 k-points): 16 s on 16 vCPUs (AMD EPYC).", "Together these used 31 vCPU-minutes."]}}